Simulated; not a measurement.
{"formula": "CaInN", "space_group": "P4/nmm", "property": "band gap", "method": {"name": "HSE06, without phonons or spin–orbit coupling, but for the values that name the coupling", "program": "dft", "known_error": "In our tests HSE06 closed several narrow gaps, of up to 0.3 eV, and an optical one of 0.75 eV. A zero can also be false where the real crystal has a lower symmetry."}, "notes": ["The calculation keeps the crystal's symmetry, so it could miss a gap that needs orbitals or charges to order, or atoms to pair."], "structure": {"origin_choice": 2, "cell": {"a": 3.656, "c": 8.194}, "sites": [["Ca", "2c", 0.25, 0.25, 0.133], ["In", "2c", 0.25, 0.25, 0.593], ["N", "2c", 0.25, 0.25, 0.8455]], "relaxed_in": "r²SCAN", "starting_structure": "a calculated one, made by putting other elements into a structure from the Materials Project or the Crystallography Open Database and relaxing it with the learned potential PET-OMat"}, "values": {"band_gap_eV": 0.0, "band_gap_with_spin_orbit_eV": 0.0}, "ground_state": {"method": "r²SCAN", "program": "dft", "energy_above_hull_meV_per_atom": 63, "band_gap_eV": 0.0, "magnetic_order": "none"}, "notes_on_the_results": {"notes": ["When HSE06 is made self-consistent with spin–orbit coupling, there is still no gap.", "The remaining notes are on the crystal's structure and ground state.", "The crystal lies 63 meV per atom above another structure of this formula, one from our own calculations in space group Cmcm."]}, "run_times": {"this_property": ["HSE06 single point with band energies (6 atoms, 128 k-points, bands at 4 k-points): 33 s on 16 vCPUs (AMD EPYC).", "r²SCAN+SOC single point with band energies (6 atoms, 256 k-points, with a search for the band edges over many further k-points): 10 s on 16 vCPUs (AMD EPYC).", "HSE06+SOC single point with band energies (6 atoms, 128 k-points, bands at 1 k-point): 60 s on 16 vCPUs (AMD EPYC).", "Together these used 27 vCPU-minutes."]}}